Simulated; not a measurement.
{"fragment": "NiCl", "formula": "NiCl", "covered_by": "H*, 12 in the cell, or 11.5 a nm²", "face": "δ-Ni₂Si(100)", "about": "Part of a network of reactions for the thermal atomic layer deposition of Ni2Si on itself. The slab was cut from the crystal at rev-vdW-DF2's lattice (a = 5.016, b = 3.715, c = 7.040 Å), and is 6.9 Å thick, with its lowest 44% of atoms held and Ni outermost. In rev-vdW-DF2 it had the lowest surface energy, by only 1 to 3%, of 57 endings of 9 low-index faces that aren't polar, each in its smallest cell, at chemical potentials midway between those of the film's equilibria with its two neighbouring solids. In rev-vdW-DF2's tests of this slab with Cl, CO and an adatom, a finer k-mesh than the energies' moved an energy of adsorption by up to 0.007 eV (0.5%), a wider cell (where the site was the same) by 0.009 eV (0.7%), and more held layers by 0.07 eV (5.0%), where the percentages are of those energies' mean size. The film is taken to be this form of the crystal, though it may grow in another, or be amorphous.", "method": "Plane-wave PAW DFT in our DFT code. rev-vdW-DF2 made the structures and vibrations, from starts that learned potentials proposed, and r²SCAN+rVV10, optB88-vdW and RPBE are single points on those structures. optB88-vdW is close kin to rev-vdW-DF2, so their agreement shows little. RPBE has no dispersion, so it binds large fragments too weakly, to the slab and to each other. A star marks what is adsorbed. Energies are electronic, with no zero-point energy unless they say so. PET-MAD ran with D3 dispersion. The slab is Ni48Si24, with its lowest 32 atoms held, in a cell of 1.05 nm² by 22.5 Å, with a dipole correction. Its k-mesh is 2×2 shifted for structures and 3×3 for energies, which are extrapolated from a Gaussian smearing of 0.2 eV. Each energy had a search for lower electronic states. rev-vdW-DF2's also tested for a magnet, and the other methods have spin only where it found one. In a bond or a structure the slab's atoms are marked (s) and the layer's (l), and z is from the slab's highest atom under the layer alone. Atoms count as bonded within 1.22 times the sum of their covalent radii plus 0.1 Å, and hollows of different stacking aren't told apart. Wavenumbers are with the slab held still, so by the reduced mass the stretch of a bond to one of its atoms is too low, by up to about half where that atom is much the lighter. The layer is held still too, so the stretch of a heavy atom's bond to one of its light atoms can be several times too low. The layer's copies are spectators, and whatever the equation names is added to them. Every structure has that same count, which stay whole on the slab but are arranged anew, and its energy is taken against the layer alone, as its own search arranged it, which needn't be the lowest way. What is added can squeeze the spectators into the rest of a small cell, which can cost more than on a wide face at this coverage. Only a metal atom that is added, bare or in a complex, may bond to spectators, and not if one of its ligands is their like. Any other bond to one counts as another species, and so as another step. Whether such a layer would form, or last at a process's temperature, isn't tested here.", "the_layer_alone_in_rev-vdW-DF2": {"copies_by_their_bonds": {"H to 1 Ni and 1 Si": 8, "H to 2 Ni": 4}}, "known_errors": ["Against 9 binding energies of H, O and small molecules on Ru, Rh and Ir, derived from measurements, the mean absolute error was 0.33 eV (29% of the mean size) in rev-vdW-DF2, 0.49 (43%) in r²SCAN+rVV10, 0.33 (29%) in optB88-vdW and 0.29 (25%) in RPBE. In rev-vdW-DF2, all of them were too strong. RPBE's error is mostly that of NH₃ and two alkanes, which it binds too weakly or not at all. In rev-vdW-DF2, 7 differences between them of over 0.2 eV (0.61 on average) were 25% off, and 100% had the right sign. So rev-vdW-DF2 missed our pass mark (0.2 eV and 25%, with differences under 50% off and 85% right in sign). Trends between faces are barely tested. No measured case had a halogen, a precursor or a large ligand, or was on Mo or a compound.", "In all 26 whole reactions that were checked against tabulated enthalpies (of metal halides, carbonyls and RuO₄), all four methods put the way from the gaseous precursor to the film too far uphill, by a mean 1.6 to 1.9 eV a molecule (47% to 57% of the mean size). Their spread doesn't show this error, and how it's shared among the steps is unknown.", "That check is of clean faces. Among spectators only two values were checked, water's binding among O on Ru and CO's barrier to burning among O on Rh (with 0.44 of a layer, against the measured 0.5), and the mean absolute error was 0.18 eV (20% of the mean size) in rev-vdW-DF2, 0.33 (37%) in r²SCAN+rVV10, 0.18 (21%) in optB88-vdW and 0.27 (30%) in RPBE. These are too few for a pass.", "A lower arrangement may exist. A fragment that is no step's reactant has seldom had such a start.", "Of 161 random states and tops on covered faces, a search twice as long from another seed found one lower by over 0.1 eV for 29 (18%), by 1.12 eV at most, and only a higher one for 25. It found one for 1 of the 2 that had none.", "In 14 random cases with no spin in the narrower cells, VASP's r²SCAN+rVV10 gave the saddles' heights over their two ends within 0.008 eV of this program's on average (1.0% of their mean size), and 0.04 eV at worst."], "search": "The learned potential PET-MAD relaxed 64 starts, and then 32 changes to the lowest. Another learned potential relaxed the lowest again. DFT relaxed 5 of the proposed structures.", "reaction": "Ni(solid) + HCl(g) → NiCl* + 0.5 H2(g)", "its_energy_eV": {"covered": {"rev-vdW-DF2": -1.1, "r²SCAN+rVV10": -1.15, "optB88-vdW": -1.08, "RPBE": -0.61, "range": "0.54 eV, 55% of their mean size (0.07 eV without RPBE)", "signs": "agree"}, "clean": {"rev-vdW-DF2": -1.35, "r²SCAN+rVV10": -1.45, "optB88-vdW": -1.34, "RPBE": -1.02}}, "rise_from_the_clean_face_eV": {"rev-vdW-DF2": 0.25, "r²SCAN+rVV10": 0.3, "optB88-vdW": 0.25, "RPBE": 0.41, "range": "0.16 eV, 53% of their mean size (0.05 eV without RPBE)", "signs": "agree"}, "in_rev-vdW-DF2": {"bonded": "Ni to 4 Ni and 2 Si; Cl to 2 Ni; Ni to a spectator's H (×2)", "bonded_on_the_clean_face": "Ni to 2 Ni and 2 Si; Cl to 2 Ni", "bonds_to_the_slab_Å": {"Ni1–Si(s)": [2.27, 2.27], "Ni1–Ni(s)": [2.52, 2.59, 2.64, 2.64], "Cl2–Ni(s)": [2.45, 2.45]}, "own_bonds_Å": {"Ni1–Cl2": 2.32}, "bader_charge_e": -0.34, "bader_charges_e": {"Ni1": 0.12, "Cl2": -0.46}, "work_function_eV": {"the_layer_alone": 5.33, "with_it": 5.34}, "wavenumbers_cm-1": "103 138 158 221 225 241", "to_the_nearest_spectators_Å": ["Ni1–H(l) 1.66", "Ni1–H(l) 1.66", "Cl2–H(l) 3.08"], "structure_Å": "Ni1 0.00 0.00 0.49; Cl2 1.35 1.42 1.73; Ni(s) -0.65 -0.69 -1.84; Ni(s) 1.15 1.22 -1.49; Si(s) 1.63 -0.99 -0.74; Si(s) -1.08 1.57 -0.74; Ni(s) 0.06 -2.57 -0.12; Ni(s) -2.57 -0.08 -0.12; Ni(s) 3.08 0.81 0.11; Ni(s) 0.64 3.12 0.11; H(l) 0.16 -1.53 1.12; H(l) -1.54 0.07 1.12; H(l) 4.27 1.72 0.80"}, "run_times": ["a search for a fragment's layers with the learned potential PET-MAD (97 atoms): 1,831 s on 16 vCPUs (AMD EPYC).", "anneals by molecular dynamics, and relaxations with a learned potential, and not DFT (84 atoms): 115 s on one shared H100.", "relaxations with a learned potential, and not DFT, 2 runs (84 to 86 atoms): 1 s each on one shared H100.", "rev-vdW-DF2 relaxation of a slab in our DFT code, 10 runs (84 to 86 atoms): 44 to 235 s each on 16 vCPUs (AMD EPYC, Intel Xeon).", "rev-vdW-DF2 single point on a slab in our DFT code, with a search for lower electronic states, 4 runs (84 to 86 atoms): 35 to 457 s each on 16 vCPUs (AMD EPYC, Intel Xeon).", "a search for a fragment's poses with the learned potential PET-MAD (74 atoms): 105 s on 16 vCPUs (AMD EPYC).", "a search for a fragment's poses among spectators with the learned potential PET-MAD (86 atoms): 255 s on 16 vCPUs (Intel Xeon).", "r²SCAN+rVV10 single point on a slab in our DFT code, with a search for lower electronic states, 2 runs (84 to 86 atoms): 151 to 413 s each on 16 vCPUs (AMD EPYC, Intel Xeon).", "optB88-vdW single point on a slab in our DFT code, with a search for lower electronic states, 2 runs (84 to 86 atoms): 50 to 113 s each on 16 vCPUs (AMD EPYC, Intel Xeon).", "RPBE single point on a slab in our DFT code, with a search for lower electronic states, 2 runs (84 to 86 atoms): 43 s each on 16 vCPUs (AMD EPYC).", "rev-vdW-DF2 force constants of an adsorbate by finite differences in our DFT code (86 atoms): 229 s on 16 vCPUs (Intel Xeon)."]}